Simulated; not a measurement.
{"formula": "TiAl3", "space_group": "I4/mmm", "property": "Raman spectrum", "method": {"name": "harmonic modes at Γ, from force constants by perturbation theory in r²SCAN", "program": "The DFT code, with our own scripts for the modes and their symmetries", "known_error": "In our tests on 8 metals, half of 23 measured Raman lines were met within 2.1%, but three were 13 to 15% off."}, "notes": ["The lines' areas aren't calculated.", "The k-points can move a metal's low modes far: in our tests a denser mesh raised one by half in one metal, and made a large imaginary one real in another."], "caution": "Some of these results are doubtful; see the notes after them.", "values": {"lines_allowed_by_symmetry": 14, "strongest_line_cm-1": null, "strongest_line_percent_of_area": null, "strongest_line_efficiency_1e-9_per_cm_per_sr": null, "total_efficiency_1e-9_per_cm_per_sr": null, "lines": [{"frequency_cm-1": 154, "symmetry": "A1g", "kinetic_energy_and_motion": "Al 68%, Ti 32%"}, {"frequency_cm-1": 235, "symmetry": "A1g", "kinetic_energy_and_motion": "Al 65%, Ti 35%"}, {"frequency_cm-1": 246, "symmetry": "A1g", "kinetic_energy_and_motion": "Al 84%, Ti 16%"}, {"frequency_cm-1": 273, "symmetry": "A1g", "kinetic_energy_and_motion": "Ti 81%, Al 19%"}, {"frequency_cm-1": 324, "symmetry": "A1g", "kinetic_energy_and_motion": "Al 64%, Ti 36%"}, {"frequency_cm-1": 340, "symmetry": "Eg", "kinetic_energy_and_motion": "Al 92%"}, {"frequency_cm-1": 353, "symmetry": "Eg", "kinetic_energy_and_motion": "Al 68%, Ti 32%"}, {"frequency_cm-1": 357, "symmetry": "Eg", "kinetic_energy_and_motion": "Al 74%, Ti 26%"}], "other_lines_cm-1": [106, 183, 227, 267, 273, 335], "optical_modes_by_where_symmetry_allows_them": {"Raman": "5A1g + 2B1g + 7Eg", "infrared": "6A2u + 8Eu", "neither Raman nor infrared": "2B2u"}}, "structure": {"cell": {"a": 3.853, "c": 33.607}, "sites": [["Ti", "4e", 0, 0, 0.0583], ["Ti", "4e", 0, 0, 0.3136], ["Al", "4c", 0, 0.5, 0], ["Al", "4d", 0, 0.5, 0.25], ["Al", "4e", 0, 0, 0.1873], ["Al", "4e", 0, 0, 0.4377], ["Al", "8g", 0, 0.5, 0.1236]], "relaxed_in": "r²SCAN", "starting_structure": "a calculated one from the Materials Cloud three-dimensional crystals database, as copied in the data set Massive Atomic Diversity"}, "ground_state": {"method": "r²SCAN", "program": "dft", "energy_above_hull_meV_per_atom": 0, "magnetic_order": "none"}, "notes_on_the_results": {"notes": ["Of the 14 lines, 8 are described in full.", "In r²SCAN the crystal has no gap, so any laser would be in resonance.", "A separate calculation of its harmonic spectrum, by frozen waves, found no imaginary mode at its own wavevectors."]}, "run_times": {"this_property": ["r²SCAN DFPT Γ-point phonons with their ground state (16 atoms, 324 k-points): 13 min on 16 vCPUs (AMD EPYC)."]}}